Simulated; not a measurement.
{"formula": "ScPuBr4", "space_group": "P-1", "property": "Bader charges", "method": {"name": "r²SCAN+rVV10, with Bader's analysis of the density", "program": "our DFT code", "known_error": "In our tests on over 100 crystals, our DFT code's and VASP's mean charges of an element differed by 0.01 e in the median, and by about 0.3 e at most, in perchlorates, where our DFT code's match a calculation with all the electrons."}, "notes": ["Sites are numbered by element in the order of the structure's list, and are given only where an element's atoms differ by 0.05 e or more.", "A Bader charge is not an oxidation state: in a salt it's usually smaller, and in an alloy it also counts how the atoms share the space.", "Our own script averages the atoms' charges, and gives any maximum of the density on a bond between two like atoms of a non-metal or metalloid to those atoms.", "The values leave out spin–orbit coupling.", "The remaining notes are on the crystal's structure and ground state.", "A partly filled 5f shell has several states in r²SCAN, and a calculation can end in one that is up to 0.1 eV per atom above the lowest, with another gap and another ranking of the magnetic orders. An order of the 5f electrons can distort a crystal far more here than it really does: in our tests it strained a cubic one by 3.5%.", "r²SCAN puts the filled 5f levels of plutonium too high and the empty ones too low, so the real gap may be much wider than r²SCAN's, as it was by 1.5 to 2 eV in our tests of three dioxides.", "The ground state's two gaps alone don't show whether spin–orbit coupling has inverted the bands.", "r²SCAN+rVV10 can choose the wrong magnetic order, or give one to a crystal that really has none."], "caution": "The crystal's structure or ground state is in some doubt; see the notes after the results.", "values": {"mean_charges_e": {"Sc": 1.51, "Pu": 1.45, "Br": -0.74}, "charges_of_unlike_sites_e": {"Pu1": 1.51, "Pu2": 1.4}, "mean_basin_volumes_Å3": {"Sc": 13.4, "Pu": 23.4, "Br": 35.5}}, "structure": {"cell": {"a": 6.791, "b": 7.611, "c": 8.017, "alpha": 75.09, "beta": 88.18, "gamma": 64.02}, "sites": [["Sc", "2i", 0.4471, 0.9961, 0.2603], ["Pu", "1a", 0, 0, 0], ["Pu", "1b", 0, 0, 0.5], ["Br", "2i", 0.0201, 0.2851, 0.1779], ["Br", "2i", 0.0882, 0.2477, 0.688], ["Br", "2i", 0.4803, 0.7564, 0.0471], ["Br", "2i", 0.484, 0.7434, 0.5808]], "relaxed_in": "r²SCAN+rVV10", "starting_structure": "a calculated one from the Alexandria database"}, "ground_state": {"method": "r²SCAN+rVV10", "program": "our DFT code", "energy_above_hull_meV_per_atom": 52, "magnetic_order": "antiferromagnetic", "kind_of_order_is_decided_in_this_method": false}, "notes_on_the_results": {"notes": ["The remaining notes are on the crystal's structure and ground state.", "The crystal's relaxation began in space group C2/m with 6 atoms in the primitive cell, and didn't keep that symmetry.", "The ground state's moments on plutonium are the spins alone, without the orbital moments that spin–orbit coupling brings. The real moments on plutonium, and their order, may be quite different, or they may vanish.", "Against the structure on which the magnetic orders were first compared, the lowest one's relaxation strains the crystal by up to 3.9% and shifts atoms by up to 0.38 Å."]}, "run_times": {"this_property": ["Our DFT code, r²SCAN+rVV10 single point with Bader charges, with its SCF unconverged (24 atoms, 160 k-points, spin-polarised): 26 min on 16 vCPUs (Intel Xeon).", "Our DFT code, r²SCAN+rVV10 single point with Bader charges (24 atoms, 160 k-points, spin-polarised): 36 min on 32 vCPUs (Intel Xeon).", "Together these used 26 vCPU-hours."]}}